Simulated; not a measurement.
{"formula": "Co2AlB2", "space_group": "Cmmm", "property": "surface energy and work function", "of": {"face": "(1 1 1)", "termination": "B, with Co at 0.12 Å beneath it as cut"}, "method": {"name": "r²SCAN on a slab", "program": "dft", "known_error": "In our r²SCAN tests on four faces of Fe and Ni, work functions were 0.25 to 1.0 eV too low, and Fe's mean surface energy matched measurement; other magnets' are untested."}, "notes": ["The surface stress is rough: in our test on one face of a metal, it went from 0.8 to 1.9 N/m with the mesh and the thickness.", "The moments are sizes, for each element's outermost atoms, however deep those lie. Each is within a sphere whose radius is about 0.4 of its atom's shortest bond, so a change in that bond at the face changes the value by that alone.", "The cut breaks 26.5 Co–B (2.10 to 2.13 Å), 17.6 Co–Al (2.58 Å), 13.2 Co–Co (2.67 to 2.77 Å), 8.8 Al–Al (2.67 to 2.95 Å) and 4.4 B–B (1.77 Å) bonds per nm², for the two new faces together.", "The slab is bare and stoichiometric. A learned potential (PET-OMat) chose its cut and starting positions, from which r²SCAN relaxed it, with its middle held. A reconstruction may have been missed, and no other thickness was tried.", "The remaining notes are on the crystal's structure and ground state.", "r²SCAN puts the magnetic metals Cr, Fe and Co too low in energy beside many of their compounds, so one that has been made can seem unstable, most of all where that element is among its competing phases.", "r²SCAN can give a metal moments that are too large, or that the real one lacks, and can choose the wrong order."], "caution": "Some of these results are doubtful; see the notes after them.", "structure": {"cell": {"a": 2.952, "b": 11.223, "c": 2.669}, "sites": [["Co", "4i", 0, 0.1459, 0], ["Al", "2c", 0.5, 0, 0.5], ["B", "4j", 0, 0.2932, 0.5]], "relaxed_in": "r²SCAN", "starting_structure": "a calculated one from the Open Quantum Materials Database", "slab": {"atoms": 60, "thickness_A": 11.7, "surface_cell": {"a": 6.39, "b": 7.62, "gamma": 68.6}}}, "values": {"surface_energy_J_per_m2": 1.63, "work_function_eV": 4.98, "tensile_surface_stress_averaged_over_directions_N_per_m": 5.0, "outer_atoms_move_out_from_slab_middle_A": {"B": 0.01}, "moment_within_spheres_of_topmost_atoms_μB": {"Co": 0.46}, "their_moment_within_spheres_in_the_crystal_μB": {"Co": 0.54}}, "ground_state": {"method": "r²SCAN", "program": "dft", "energy_above_hull_meV_per_atom": 69, "magnetic_order": "antiferromagnetic"}, "notes_on_the_results": {"notes": ["Those differ slightly, which adds to the error of any difference between the runs, and can by itself fail a check.", "The slab was started in the crystal's magnetic order, and no other was tried, but the spins of some Co atoms near a face turned over."]}, "run_times": {"this_property": ["The learned potential PET-OMat, first guess at the structure, which DFT may not use (10 atoms): 11 s on 4 vCPUs (AMD EPYC).", "The learned potential PET-OMat, screening and relaxations of candidate slabs, 3 runs (at most 96 atoms): from 40 s (1 face) to 2.9 min (12 faces) on 16 vCPUs, summing to 4.7 min.", "r²SCAN relaxation in a fixed cell, 4 runs (spin-polarised, cell with vacuum): from 44 s (20 atoms, 98 k-points, 4 steps) to 3.9 min (60 atoms, 30 k-points, 5 steps) on 16 vCPUs (Intel Xeon), summing to 9.3 min.", "r²SCAN single point, 7 runs (spin-polarised): from 34 s (10 atoms, 2,520 k-points) to 3.6 min (60 atoms, 72 k-points, cell with vacuum) on 16 vCPUs (Intel Xeon), summing to 10 min.", "r²SCAN single point (40 atoms, 105 k-points, spin-polarised, cell with vacuum): 16 min on 16 vCPUs (Intel Xeon).", "Together these used 11 vCPU-hours.", "These runs were for 4 cuts of its faces together."]}}